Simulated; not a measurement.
{"formula": "FrNaFe2Cl8", "space_group": "C2/m", "property": "Bader charges", "method": {"name": "r²SCAN+U+rVV10 (U = 2.5 eV on Fe), with Bader's analysis of the density", "program": "our DFT code", "known_error": "In our tests on over 100 crystals, our DFT code's and VASP's mean charges of an element differed by 0.01 e in the median, and by about 0.3 e at most, in perchlorates, where our DFT code's match a calculation with all the electrons."}, "notes": ["A Bader charge is not an oxidation state: in a salt it's usually smaller, and in an alloy it also counts how the atoms share the space.", "Our own script averages the atoms' charges, and gives any maximum of the density on a bond between two like atoms of a non-metal or metalloid to those atoms.", "The values leave out spin–orbit coupling.", "The remaining notes are on the crystal's structure and ground state.", "Nearly all the compounds of Fr from which the hull is built are copies of like elements' compounds, so a missing competing phase is likelier than usual.", "In our tests on five chlorides and bromides, the gap in r²SCAN with a U was up to 1.5 eV too narrow.", "r²SCAN+U+rVV10 can choose the wrong magnetic order, or give one to a crystal that really has none."], "structure": {"cell": {"a": 10.355, "b": 7.359, "c": 9.832, "beta": 104.1}, "sites": [["Fr", "2a", 0, 0, 0], ["Na", "2c", 0, 0, 0.5], ["Fe", "4i", 0.4143, 0, 0.7056], ["Cl", "4i", 0.2638, 0, 0.5052], ["Cl", "4i", 0.3322, 0, 0.8928], ["Cl", "8j", 0.045, 0.2587, 0.7142]], "relaxed_in": "r²SCAN+U+rVV10 (U = 2.5 eV on Fe)", "starting_structure": "a guess, made by putting other elements into another crystal's structure, with its cell estimated from like compounds, by learned potentials and a fit to DFT's volumes"}, "values": {"mean_charges_e": {"Fr": 0.91, "Na": 0.89, "Fe": 1.62, "Cl": -0.63}, "mean_basin_volumes_Å3": {"Fr": 44.3, "Na": 9.1, "Fe": 11.2, "Cl": 34.0}}, "ground_state": {"method": "r²SCAN+U+rVV10", "program": "our DFT code", "energy_above_hull_meV_per_atom": 27, "magnetic_order": "antiferromagnetic"}, "notes_on_the_results": {"notes": ["The basins leave out 4% of the cell, where the density is under 0.001 electrons per bohr³."]}, "run_times": {"this_property": ["Our DFT code, r²SCAN+U+rVV10 single point with Bader charges (24 atoms, 54 k-points, spin-polarised): 82 s on 16 vCPUs (Intel Xeon)."]}}